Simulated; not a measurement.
{"formula": "BaAg2ZrBr8", "space_group": "P-1", "property": "spin–orbit splittings at the band edges", "method": {"name": "r²SCAN with spin–orbit coupling", "program": "dft", "known_error": "In our tests on 11 semiconductors with no atom heavier than tellurium, r²SCAN's split-off energies were typically 5% under the measured ones (in Carrier and Wei, arXiv:cond-mat/0403409), while its gaps are usually too narrow, and its spin splittings have had only one test against measurement (Sakano et al., arXiv:1205.3005)."}, "notes": ["The bands, and so the gap, were made self-consistent with spin–orbit coupling, with no atom moved.", "The crystal has an inversion, which with time reversal keeps every level twofold, so no band's spins are split.", "Coordinates of k are in the reciprocal axes of the conventional cell.", "The remaining notes are on the crystal's structure and ground state.", "r²SCAN+rVV10 puts Cu's and Ag's filled d levels too high, so such a compound's gap is typically 1 to 2 eV too narrow, and can close."], "values": {"r²SCAN_gap_without_the_coupling_eV": 1.91, "r²SCAN_gap_with_the_coupling_eV": 1.9, "valence_top_at": "near k = (0.08, 0.08, 0.5)", "conduction_bottom_at": "zone-boundary point k = (0.5, 0, −0.5)", "valence_spin_splitting_meV": 0, "valence_spin_splitting_coefficient_α_eV_Å": 0, "conduction_spin_splitting_meV": 0, "conduction_spin_splitting_coefficient_α_eV_Å": 0}, "structure": {"cell": {"a": 6.672, "b": 6.845, "c": 9.026, "alpha": 67.76, "beta": 89.5, "gamma": 79.61}, "sites": [["Ag", "2i", 0.4975, 0.2799, 0.2032], ["Ba", "1a", 0, 0, 0], ["Zr", "1b", 0, 0, 0.5], ["Br", "2i", 0.0625, 0.2914, 0.2135], ["Br", "2i", 0.1407, 0.2234, 0.6411], ["Br", "2i", 0.3628, 0.7762, 0.5075], ["Br", "2i", 0.4547, 0.7289, 0.0838]], "relaxed_in": "r²SCAN+rVV10", "starting_structure": "a calculated one from the Alexandria database"}, "ground_state": {"method": "r²SCAN+rVV10", "program": "dft", "energy_above_hull_meV_per_atom": 55, "magnetic_order": "none"}, "notes_on_the_results": {"notes": ["Without the coupling, neither edge is a threefold level that lies clear of the other bands, so no split-off energy is given."]}, "run_times": {"this_property": ["r²SCAN single point (12 atoms, 32 k-points): 17 s on 4 vCPUs (Intel Xeon).", "r²SCAN single point (12 atoms, 120 k-points): 16 s on 16 vCPUs (Intel Xeon).", "r²SCAN single point with band energies, 2 runs (12 atoms, 32 k-points): 5 s (bands at 45 k-points) and 7 s (bands at 105 k-points) on 16 vCPUs (AMD EPYC).", "r²SCAN+SOC single point with band energies (12 atoms, 32 k-points, with a search for the band edges over many further k-points): 18 s on 16 vCPUs (Intel Xeon).", "Together these used 13 vCPU-minutes."]}}